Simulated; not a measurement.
{"formula": "WPd6Zn", "space_group": "P4/mmm", "property": "orbital make-up of the electronic states", "method": {"name": "r²SCAN, with Löwdin's projections of the states", "program": "our DFT code", "known_error": "In our tests on 61 crystals, our DFT code and VASP agreed within 0.05 eV on a centre and 1 point on a share nine times in ten, but another choice of orbitals often changes a share by 10 to 60% of itself, and typically moves a centre by 0.1 eV, or by 0.3 for an early metal's d and 0.7 for a metal's p."}, "notes": ["Our DFT code projects the states on free atoms' orbitals, made orthogonal by Löwdin's method, and our own script averages over energy, so counts and shares are approximate.", "A shell's centre is the mean energy of the middle 80% of its filled states, over all its element's atoms, and its marks are the means around their 10% and 90% points. Its count includes its share of the bonds, so a formally empty shell has one too.", "In our tests against measurement (in arXiv:1505.05245 and arXiv:2007.11150), r²SCAN put the d states of Zn and Cd 1.6 to 3.2 eV too high.", "Energies are from the Fermi level, and states are counted down to −12 eV, or −17 for W 5d and Zn 3d. A shell may have gaps between its marks, so its centre is a mean and needn't be a level. Weight in a distant band can pull a mark far out, and the centre too.", "Densities of states are of both spins, and are converged to about 5%, except beside narrow peaks and in dips. Those at the Fermi level are averaged over about 0.1 eV, so beside a steep edge they take in its tail.", "The rest of the states lies in shells that aren't named, such as most elements' outer s, or in no orbital, as between the atoms. Most metals' empty p shells aren't projected on, so their neighbours' counts and shares take in part of that weight.", "These states are calculated without spin–orbit coupling, which would split W 5d."], "structure": {"cell": {"a": 3.888, "c": 7.774}, "sites": [["W", "1a", 0, 0, 0], ["Pd", "1c", 0.5, 0.5, 0], ["Pd", "1d", 0.5, 0.5, 0.5], ["Pd", "4i", 0, 0.5, 0.2437], ["Zn", "1b", 0, 0, 0.5]], "relaxed_in": "r²SCAN", "starting_structure": "a calculated one from the Alexandria database"}, "values": {"filled_shells": {"W 5d": {"electrons_per_atom": 4.7, "centre_eV": -3.7, "lower_mark_eV": -5.9, "upper_mark_eV": -0.8}, "Pd 4d": {"electrons_per_atom": 9.3, "centre_eV": -3.38, "lower_mark_eV": -5.6, "upper_mark_eV": -1.3}, "Zn 3d": {"electrons_per_atom": 10.0, "centre_eV": -7.27, "lower_mark_eV": -7.4, "upper_mark_eV": -6.6}}, "states_at_the_fermi_level_per_eV_per_atom": 0.34, "mean_states_per_eV_per_atom_in_ranges_from_the_fermi_level": {"−1.5 to 0 eV": 0.74, "−0.3 to 0 eV": 0.21, "0 to 0.3 eV": 0.47, "0 to 1.5 eV": 0.73}, "shares_at_the_fermi_level_percent": {"W 5d": 48, "Pd 4d": 33, "the rest": 19}, "states_at_the_fermi_level_per_eV_per_atom_of_its_element": {"W 5d": 1.28, "Pd 4d": 0.15, "Zn 3d": 0.003}}, "ground_state": {"method": "r²SCAN", "program": "our DFT code", "energy_above_hull_meV_per_atom": 16, "magnetic_order": "none"}, "notes_on_the_results": {"notes": ["Within 1.5 eV of the Fermi level the density of states, per eV and atom and averaged over about 0.1 eV, is highest (1.14) at +0.85 eV. It stays above half of that from +0.23 to +1.23 eV. Within 1.5 eV of the Fermi level it is lowest (0.17) at −0.25 eV."]}, "run_times": {"this_property": ["Our DFT code, r²SCAN single point with density of states (8 atoms, 405 k-points, 2,601-point k-mesh for the density of states): 15 s on 16 vCPUs (AMD EPYC)."]}}